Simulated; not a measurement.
{"formula": "LaYSc2S4", "space_group": "P2/m", "property": "optical response and colour of a metal", "method": {"name": "r²SCAN", "program": "dft", "known_error": "In our tests on 21 metals, its reflectance near 633 nm missed the measured one by 4 percentage points in the median, but by 19 to 28 in copper, TiN and AuAl₂, and in an earlier test by 38 in VN."}, "notes": ["The spectrum is that of independent particles, without local fields or spin–orbit coupling. The free electrons' damping isn't calculated, but taken as 0.1 eV. The transitions between bands are smeared by 0.1 eV, and their lifetimes, which would smooth peaks and dips, are left out.", "A reflectance is a flat surface's at normal incidence, and the colour is that of its mirror reflection in daylight. They and ε are means over polarisations. The film is free-standing and has that mean ε, and the sunlight is AM1.5G. The sphere is far smaller than the wavelength, and a value for a range is a mean over photon energy.", "r²SCAN misplaces the f levels of La, so the transitions from or to them are unreliable.", "The lowest plasmon is taken as the first energy at which ε₁ rises through zero with an ε₂ under 2, or under 5 if that zero is sharp. The strongest peak of energy loss can lie far higher."], "structure": {"cell": {"a": 6.67, "b": 3.832, "c": 6.757, "beta": 109.03}, "sites": [["La", "1a", 0, 0, 0], ["Y", "1e", 0.5, 0.5, 0], ["Sc", "1f", 0, 0.5, 0.5], ["Sc", "1g", 0.5, 0, 0.5], ["S", "2m", 0.2514, 0, 0.7273], ["S", "2n", 0.2689, 0.5, 0.2797]], "relaxed_in": "r²SCAN", "starting_structure": "a calculated one from the Alexandria database"}, "values": {"unscreened_plasma_energy_of_free_electrons_eV": 5.6, "least_unscreened_plasma_energy_over_polarisations_eV": 5.36, "polarisation_of_plasmon_and_onset": "none, as they are those of the mean ε", "lowest_plasmon_eV": 2.77, "interband_onset_eV": null, "width_of_clear_window_above_plasmon_eV": 0.0, "reflectance_percent": {"450 nm": 20, "550 nm": 55, "633 nm": 74, "650 nm": 77}, "permittivity_at_633_nm": {"ε1": -5.2, "ε2": 2.3}, "interband_ε2": {"0.5 eV": 32, "0.75 eV": 7.8, "1 eV": 3.7, "1.25 eV": 2.5, "1.5 eV": 2.3, "2 eV": 1.9, "3 eV": 1.4, "5 eV": 5.0}, "plasmonic_quality_−ε1/ε2_at_633_nm": 2.3, "colour_CIELAB": {"L*": 80, "a*": 3, "b*": 43, "C*": 43}, "sunlight_absorbed_by_an_opaque_piece_percent": 30, "daylight_through_a_10_nm_film_percent": 76, "width_of_hyperbolic_range_eV": 0.0, "absorption_of_a_small_sphere_in_water_um2_per_um3": {"400 to 700 nm": 55, "700 to 1350 nm": 4.9}, "mean_interband_ε2_from_800_to_2500_nm": 6.7}, "ground_state": {"method": "r²SCAN", "program": "dft", "energy_above_hull_meV_per_atom": 51, "magnetic_order": "none"}, "notes_on_the_results": {"notes": ["The free electrons' plasma energy is 5.60 eV (5.9 perpendicular to the ab plane, 5.5 along a and 5.4 along b). With the transitions between bands, the lowest plasmon lies at 2.77 eV, where the mean ε₁ rises through zero and ε₂, with the free electrons' part, is 1.8.", "Up to 8 eV, the mean ε₂ of the transitions between bands has a local peak of 7.6 at 5.8 eV. It is already over 1 at 0.3 eV, the lowest energy that is looked at, so no onset is given. But it falls under 1 higher up. Counting only energies below 5 eV, it stays there longest from 3.39 eV, and that stretch ends at 3.71 eV. It is over 1 at the plasmon, so no clear window, in which it would stay under 1, opens there.", "At 633 nm, depending on the polarisation, the reflectance runs from 72 to 78%, a contrast of 6 points.", "Between 0.5 and 5 eV, a small sphere of it in water absorbs with its most prominent peak at 2.15 eV, where its cross-section for each volume is 105 μm² per μm³ and ε is −3.4 + 1.9i. The sphere's plasmon needs ε₁ near −3.5 and a small ε₂.", "From 7.37 eV to 7.66 eV, ε₁ is negative for one polarisation and positive for another. But to count as hyperbolic it has to be larger in size than ε₂ in both, and no such range is 0.05 eV wide. Within that stretch it comes nearest at 7.52 eV, where ε is −0.25 + 5.8i at 7° from a and 1.6 + 6.8i nearly perpendicular to the ab plane."]}, "run_times": {"this_property": ["r²SCAN single point with independent-particle optics (8 atoms, 384 k-points, 192-point k-mesh for the optics, 111 bands, k·p interpolation between the k-points): 2.0 min on 4 vCPUs (AMD EPYC)."]}}